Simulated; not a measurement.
{"formula": "LaIrIn", "space_group": "C2/m", "property": "orbital make-up of the electronic states", "method": {"name": "r²SCAN, with Löwdin's projections of the states", "program": "our DFT code", "known_error": "In our tests on 61 crystals, our DFT code and VASP agreed within 0.05 eV on a centre and 1 point on a share nine times in ten, but another choice of orbitals often changes a share by 10 to 60% of itself, and typically moves a centre by 0.1 eV, or by 0.3 for an early metal's d and 0.7 for a metal's p."}, "notes": ["Our DFT code projects the states on free atoms' orbitals, made orthogonal by Löwdin's method, and our own script averages over energy, so counts and shares are approximate.", "A shell's centre is the mean energy of the middle 80% of its filled states, over all its element's atoms, and its marks are the means around their 10% and 90% points. Its count includes its share of the bonds, so a formally empty shell has one too.", "Energies are from the Fermi level, and states are counted down to −12 eV, or −17 for La 5d, In 5s and In 5p. A shell may have gaps between its marks, so its centre is a mean and needn't be a level. Weight in a distant band can pull a mark far out, and the centre too.", "Densities of states are of both spins, and are converged to about 5%, except beside narrow peaks and in dips. Those at the Fermi level are averaged over about 0.1 eV, so beside a steep edge they take in its tail.", "The rest of the states lies in shells that aren't named, such as most elements' outer s, or in no orbital, as between the atoms. Most metals' empty p shells aren't projected on, so their neighbours' counts and shares take in part of that weight.", "The d shell of La is wide enough to take in part of the neighbours' states, so its weight in the filled states and at the Fermi level can be too high.", "The f shell of La is empty in the free atom, so its count is mixed in from other states, and its weight in the filled states and at the Fermi level depends much on the projection.", "These states are calculated without spin–orbit coupling, which would split In 5p and Ir 5d."], "caution": "The crystal's structure or ground state is in some doubt; see the notes after the results.", "values": {"filled_shells": {"La 5d": {"electrons_per_atom": 2.1, "centre_eV": -2.62, "lower_mark_eV": -5.5, "upper_mark_eV": -0.5}, "La 4f": {"electrons_per_atom": 0.2, "centre_eV": -1.8, "lower_mark_eV": -3.5, "upper_mark_eV": -0.4}, "Ir 5d": {"electrons_per_atom": 8.0, "centre_eV": -2.53, "lower_mark_eV": -3.9, "upper_mark_eV": -1.1}, "In 5s": {"electrons_per_atom": 1.1, "centre_eV": -5.9, "lower_mark_eV": -7.4, "upper_mark_eV": -2.3}, "In 5p": {"electrons_per_atom": 2.1, "centre_eV": -2.39, "lower_mark_eV": -5.5, "upper_mark_eV": -0.4}}, "states_at_the_fermi_level_per_eV_per_atom": 0.42, "mean_states_per_eV_per_atom_in_ranges_from_the_fermi_level": {"−1.5 to 0 eV": 0.7, "−0.3 to 0 eV": 0.48, "0 to 0.3 eV": 0.4, "0 to 1.5 eV": 0.55}, "shares_at_the_fermi_level_percent": {"In 5p": 30, "Ir 5d": 29, "La 5d": 25, "La 4f": 4, "In 5s": 3, "the rest": 9}, "states_at_the_fermi_level_per_eV_per_atom_of_its_element": {"La 5d": 0.31, "La 4f": 0.055, "Ir 5d": 0.37, "In 5s": 0.032, "In 5p": 0.38}}, "structure": {"cell": {"a": 11.88, "b": 4.744, "c": 5.298, "beta": 102.39}, "sites": [["La", "4i", 0.1318, 0, 0.319], ["Ir", "4i", 0.1992, 0, 0.8567], ["In", "4i", 0.4177, 0, 0.2023]], "relaxed_in": "r²SCAN", "starting_structure": "a guess, made by putting other elements into a structure that a learned potential had relaxed, and scaling its cell"}, "ground_state": {"method": "r²SCAN", "program": "our DFT code", "energy_above_hull_meV_per_atom": 18, "magnetic_order": "none"}, "notes_on_the_results": {"notes": ["Within 1.5 eV of the Fermi level the density of states, per eV and atom and averaged over about 0.1 eV, is highest (1.23) at −1.20 eV. Within 1.5 eV of the Fermi level it is lowest (0.37) at +0.75 eV.", "The remaining notes are on the crystal's structure and ground state.", "The crystal lies 18 meV per atom above another structure of this formula, one from Alexandria in space group Pnma."]}, "run_times": {"this_property": ["Our DFT code, r²SCAN single point with density of states (6 atoms, 448 k-points, 2,925-point k-mesh for the density of states): 49 s on 16 vCPUs (Intel Xeon)."]}}